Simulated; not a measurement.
{"formula": "C13H13N", "space_group": "P2_1", "property": "relaxed structure and formation energy", "method": {"name": "r²SCAN+rVV10", "program": "dft", "known_error": "On molecular and organic crystals with hydrogen in our tests, none with a Hubbard U, it put 14 formation energies 0.1 eV per atom below their measured enthalpies, and made volumes 5% too small, on average. Its competing phases and elements may have used any of our builds. Put on one zero, their energies agreed within 0.13 meV per atom in nine of ten, but about one magnetic run in fifty ended in another state."}, "notes": ["A learned potential took the relaxation's first steps, and DFT finished it. No distortion of lower symmetry was looked for, except any that an order of spins or orbitals brings, so the crystal may be unstable against one.", "The hull is built from a list of measured and predicted phases of these elements, in the same method. Most of those were relaxed by a learned potential and then loosely by DFT, which in a few left the potential's cell as it was.", "The formation energy leaves out zero-point energy, which matters with so much hydrogen.", "The cohesive energy is relative to free atoms, and not to free molecules.", "An organic compound can lie far above the hull and still keep, since its bonds change only over high barriers.", "The groups are judged by their atoms' distances, and leave out bonds to metals.", "A label such as C1 counts that element's sites, in the structure's order.", "The formation energy is relative to graphite, H₂ molecules and N₂ molecules.", "Our list of phases has no other structure of this formula, so none was compared.", "In a crystal of molecules, the gap in r²SCAN+rVV10 was typically 35 to 45% narrower than by G₀W₀ in our tests."], "structure": {"cell": {"a": 8.231, "b": 6.277, "c": 8.955, "beta": 100.76}, "sites": [["C", "2a", 0.0121, 0, 0.3917], ["C", "2a", 0.0377, 0.7738, 0.813], ["C", "2a", 0.0679, 0.3258, 0.7159], ["C", "2a", 0.0935, 0.164, 0.3041], ["C", "2a", 0.1493, 0.621, 0.9126], ["C", "2a", 0.1691, 0.4088, 0.8618], ["C", "2a", 0.2816, 0.2798, 0.9522], ["C", "2a", 0.3378, 0.5681, 0.1346], ["C", "2a", 0.3711, 0.3563, 0.0913], ["C", "2a", 0.421, 0.646, 0.2766], ["C", "2a", 0.4321, 0.812, 0.6744], ["C", "2a", 0.4663, 0.0205, 0.63], ["C", "2a", 0.488, 0.2313, 0.189], ["H", "2a", 0.0156, 0.3834, 0.1147], ["H", "2a", 0.0303, 0.7249, 0.2545], ["H", "2a", 0.0809, 0.5781, 0.554], ["H", "2a", 0.1023, 0.9289, 0.4833], ["H", "2a", 0.1165, 0.8709, 0.7535], ["H", "2a", 0.1454, 0.2219, 0.6605], ["H", "2a", 0.1625, 0.283, 0.38], ["H", "2a", 0.182, 0.0832, 0.2461], ["H", "2a", 0.3017, 0.1169, 0.9187], ["H", "2a", 0.3437, 0.7143, 0.5992], ["H", "2a", 0.3938, 0.807, 0.3087], ["H", "2a", 0.4034, 0.0822, 0.5213], ["H", "2a", 0.4883, 0.5704, 0.8456], ["N", "2a", 0.229, 0.6967, 0.0437]], "relaxed_in": "r²SCAN+rVV10", "before_relaxation": {"source": "a measured one from the Crystallography Open Database", "space_group": "P2_1", "cell": {"a": 8.583, "b": 6.422, "c": 9.236, "beta": 102.46}, "sites": [["C", "2a", 0.0095, 0, 0.3794], ["C", "2a", 0.0397, 0.7642, 0.8211], ["C", "2a", 0.0715, 0.3306, 0.7238], ["C", "2a", 0.0856, 0.1569, 0.2952], ["C", "2a", 0.1529, 0.6171, 0.9179], ["C", "2a", 0.1738, 0.4113, 0.8672], ["C", "2a", 0.2845, 0.2866, 0.9552], ["C", "2a", 0.3407, 0.5638, 0.1354], ["C", "2a", 0.3728, 0.3611, 0.0927], ["C", "2a", 0.4229, 0.6403, 0.2744], ["C", "2a", 0.4341, 0.8173, 0.6774], ["C", "2a", 0.4672, 0.0196, 0.6343], ["C", "2a", 0.4882, 0.2381, 0.1891], ["H", "2a", 0.0063, 0.3605, 0.1177], ["H", "2a", 0.014, 0.7335, 0.249], ["H", "2a", 0.075, 0.5805, 0.5689], ["H", "2a", 0.0918, 0.9305, 0.4661], ["H", "2a", 0.1093, 0.8665, 0.7651], ["H", "2a", 0.1395, 0.2315, 0.6762], ["H", "2a", 0.141, 0.2725, 0.366], ["H", "2a", 0.158, 0.0745, 0.2445], ["H", "2a", 0.3018, 0.1523, 0.9245], ["H", "2a", 0.3586, 0.7365, 0.6144], ["H", "2a", 0.4018, 0.774, 0.3038], ["H", "2a", 0.4138, 0.0715, 0.543], ["H", "2a", 0.4892, 0.6041, 0.8385], ["N", "2a", 0.2315, 0.6908, 0.0463]]}}, "values": {"formation_energy_eV_per_atom": -0.052, "energy_above_hull_meV_per_atom": 121, "cohesive_energy_eV_per_atom": 5.07, "band_gap_eV": 3.34, "gap_is_direct": false, "least_direct_gap_eV": 3.39, "density_g_per_cm3": 1.34, "volume_Å3_per_atom": 8.42, "magnetic_order": "none", "covalent_groups_of_non_metals_per_formula_unit": {"C13H13N": 1}, "dimensions_of_bonding": 0, "is_polar": true, "nearest_neighbours_Å": {"C–H": 1.08, "C–N": 1.32, "C–C": 1.37}, "neighbours": {"C1, C2, C3 and C4": "2 H at 1.09 to 1.10 Å (106 to 107° apart) and 2 C at 1.50 to 1.52 Å (C–C–C 110 to 114°)", "C5 and C8": "1 N at 1.32 to 1.36 Å and 2 C at 1.41 to 1.50 Å", "C6 and C9": "3 C at 1.37 to 1.51 Å", "C7, C10, C11, C12 and C13": "1 H at 1.08 to 1.09 Å and 2 C at 1.37 to 1.41 Å (C–C–C 120 to 121°)", "H1, H2, H3, H4, H5, H6, H7, H8, H9, H10, H11, H12 and H13": "1 C at 1.08 to 1.10 Å", "N": "2 C at 1.32 and 1.36 Å (119° apart)"}, "lowest_mixture_of_other_formulas": [{"formula": "CH4", "space_group": "I-43m", "share_of_atoms": 0.463, "formation_energy_eV_per_atom": -0.258, "structure_is_from": "the Materials Project"}, {"formula": "C", "share_of_atoms": 0.389}, {"formula": "NH3", "space_group": "P2_13", "share_of_atoms": 0.148, "formation_energy_eV_per_atom": -0.365, "structure_is_from": "the Materials Project"}], "energy_above_that_mixture_meV_per_atom": 121}, "measured": ["Measured at 290 K: a = 8.583 Å, b = 6.422 Å, c = 9.236 Å and β = 102.46° (Borowski et al., Dalton transactions, 2012; COD 7020308). The relaxed volume is 8.6% smaller. In the measured cell, the relaxed fractional coordinates put every atom but H within 0.12 Å of its measured place, and every H within 0.24 Å. A measured place of H is often rough, above all where it was found with X-rays, which hardly see H and put it too near the atom that it is bonded to."], "notes_on_the_results": {"notes": ["Its volume ends 9% smaller than in the measured structure from which it began. The calculation leaves out thermal and zero-point expansion.", "The strongest bonds, judged by their lengths, form separate C₁₃H₁₃N groups, and the shortest contact between those is H–H at 2.29 Å. Between atoms other than H it is C–C at 3.35 Å.", "No moments survive from a start with parallel spins.", "The band gap is indirect, from the zone-boundary point k = (0.5, 0, −0.5) to the zone-boundary point k = (0, 0, 0.5). The least direct gap lies at a point near k = (0.5, 0.4, −0.17). Here k is in the reciprocal axes of the conventional cell."]}, "run_times": {"relaxation_and_ground_state": ["The learned potential PET-MAD, first guess at the structure, which DFT may not use (54 atoms): 38 s on 4 vCPUs (AMD EPYC).", "r²SCAN+rVV10 single point (54 atoms, 18 k-points, spin-polarised): 14 s on 16 vCPUs (AMD EPYC).", "r²SCAN+rVV10 relaxation, 3 runs (54 atoms): from 10 s (24 k-points, 2 steps) to 29 s (18 k-points, 12 steps) on 16 vCPUs (AMD EPYC), summing to 53 s.", "r²SCAN+rVV10 single point with band energies, 3 runs (54 atoms, 24 k-points): from 17 s (bands at 30 k-points) to 23 s (bands at 74 k-points) on 16 vCPUs (AMD EPYC), summing to 59 s.", "Together these used 36 vCPU-minutes."]}}